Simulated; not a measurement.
{"formula": "NaBe2(BO3)F2", "space_group": "C2", "property": "spin–orbit splittings at the band edges", "method": {"name": "r²SCAN with spin–orbit coupling", "program": "dft", "known_error": "In our tests on 11 semiconductors with no atom heavier than tellurium, r²SCAN's split-off energies were typically 5% under the measured ones (in Carrier and Wei, arXiv:cond-mat/0403409), while its gaps are usually too narrow, and its spin splittings have had only one test against measurement (Sakano et al., arXiv:1205.3005)."}, "notes": ["The bands, and so the gap, were made self-consistent with spin–orbit coupling, with no atom moved.", "The remaining notes are on the crystal's structure and ground state.", "The gap in r²SCAN is typically 20 to 30% too narrow, by our tests."], "structure": {"cell": {"a": 12.523, "b": 8.674, "c": 7.582, "beta": 113.76}, "sites": [["Na", "2a", 0, 0, 0], ["Na", "2a", 0, 0.3972, 0], ["Na", "2b", 0, 0.263, 0.5], ["Na", "2b", 0, 0.8555, 0.5], ["Be", "4c", 0.1805, 0.4866, 0.7985], ["Be", "4c", 0.188, 0.7652, 0.3004], ["Be", "4c", 0.2163, 0.0172, 0.8048], ["Be", "4c", 0.2237, 0.2348, 0.3047], ["B", "4c", 0.2104, 0.7539, 0.9749], ["B", "4c", 0.2258, 0.4958, 0.4844], ["O", "4c", 0.1993, 0.6751, 0.8118], ["O", "4c", 0.2048, 0.6739, 0.1268], ["O", "4c", 0.2205, 0.4139, 0.6354], ["O", "4c", 0.2244, 0.6529, 0.4859], ["O", "4c", 0.2328, 0.9099, 0.991], ["O", "4c", 0.2381, 0.4198, 0.3351], ["F", "4c", 0.0543, 0.4416, 0.7532], ["F", "4c", 0.0642, 0.8259, 0.247], ["F", "4c", 0.0888, 0.0594, 0.6938], ["F", "4c", 0.0963, 0.196, 0.1872]], "relaxed_in": "r²SCAN", "starting_structure": "a measured one from the Crystallography Open Database"}, "values": {"r²SCAN_gap_without_the_coupling_eV": 6.8, "r²SCAN_gap_with_the_coupling_eV": 6.8, "valence_top_at": "Γ", "conduction_bottom_at": "Γ", "valence_spin_splitting_meV": 0, "valence_spin_splitting_coefficient_α_eV_Å": "under 0.05", "conduction_spin_splitting_meV": 0, "conduction_spin_splitting_coefficient_α_eV_Å": "under 0.05"}, "ground_state": {"method": "r²SCAN", "program": "dft", "energy_above_hull_meV_per_atom": 6, "magnetic_order": "none"}, "notes_on_the_results": {"notes": ["Without the coupling, neither edge is a threefold level that lies clear of the other bands, so no split-off energy is given.", "Spins at the valence edge: the band's two branches lie within 1 meV of each other. Near Γ they have no splitting that is linear in k, or one with a coefficient under 0.05 eV Å. The fit gives about 0.012, which is too small to be resolved here.", "Spins at the conduction edge: the band's two branches lie within 1 meV of each other. Near Γ they have no splitting that is linear in k, or one with a coefficient under 0.05 eV Å."]}, "run_times": {"this_property": ["r²SCAN+SOC single point with band energies (36 atoms, 24 k-points, with a search for the band edges over many further k-points): 91 s on 16 vCPUs (AMD EPYC)."]}}